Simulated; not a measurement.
{"material": "Fd-3m TiW(110) [bcc (110)] on Pm-3m NbRh₃(110)", "family": "joints between two conductors", "design": {"substrate": "NbRh3", "film": "TiW", "fit": 1}, "method": "One abrupt interface between two stoichiometric slabs in vacuum, at 0 K, with the film strained to the substrate. Indices are on the axes of each space group's standard setting. Each crystal was relaxed beforehand in r²SCAN+rVV10 in VASP. The learned potential PET-MAD ranked its faces and endings, and with D3 chose the arrangement, and but for magnetic metals and some other magnets set the film's thinning and inner displacements and each slab's far face, which DFT holds as they are. r²SCAN+rVV10 in our DFT code (PAW, 480 eV, dipole correction) relaxed up to 6 Å on each side of the interface, and the same atoms of each slab alone, for up to three pairs of endings. The values are those of the pair with the highest work of separation less the cost of its two cuts, which is the potential's less what the bare slabs gain in DFT.", "check_against_measurements": {"summary": "The works were compared with published values for 30 pairs. The 6 pairs of solid elements, whose values rest on estimated surface energies, were 0.27 J/m² off (root mean square), but the 24 of a metal on a carbide, nitride or boride, mostly measured as liquid drops and then raised by 28% (the median by which the solid metals' calculated surface energies exceed their liquids' measured surface tensions), were 1.3 J/m² too high on average, and their differences hardly beat predicting none (1.15 against 1.26 J/m²). The work functions of 41 faces, nearly all of elements, were 0.31 eV off, and 0.11 eV too low on average. Works between other compounds, and the distance, are unchecked. About a fifth of the library was added after this comparison: most of its magnets, ordered alloys and semimetals, every crystal of over 24 atoms, and those with Pr, Nd or a noble gas.", "properties": {"work of separation": {"bar": "missed, with an error in a change of 1.18 J/m², against a bar of 0.45 and 1.44 for predicting no change", "least_change_taken_as_resolved": "1.45 J/m²"}, "contact potential": {"bar": "missed, with an error in a change of 0.41 eV, against a bar of 0.30 and 0.82 for predicting no change", "least_change_taken_as_resolved": "0.45 eV"}}}, "warnings": ["TiW is a small ordered cell, which stands for a crystal whose mixed atoms are usually disordered.", "Nothing tests how far the two crystals would react in time, or whether this interface could be grown. Other faces, endings or oxygen contents can give very different values."], "substrate": {"formula": "NbRh3", "space_group": "Pm-3m", "lattice_lengths_A": [3.86, 3.86, 3.86], "face": "(110)", "cells_in_the_ending": 1, "outer_planes_before_relaxing": "Rh₂, NbRh at 1.4 Å, Rh₂ at 2.7 Å", "on_the_relaxed_bare_face": "each element's outermost atom lies at a depth of 0.0 Å for Rh and 1.2 Å for Nb", "bare_work_function_eV": 4.34}, "film": {"formula": "TiW", "space_group": "Fd-3m", "lattice_lengths_A": [6.341, 6.341, 6.341], "face": "(110)", "cells_in_the_ending": 1, "outer_planes_before_relaxing": "Ti₂W₂, Ti₂W₂ at 2.2 Å", "on_the_relaxed_bare_face": "each element's outermost atom lies at a depth of 0.0 Å for Ti and 0.2 Å for W", "note": "The lattice lengths are the unstrained crystal's, and the bare levels the strained film's.", "bare_work_function_eV": 4.64}, "fit": "3 cells of TiW(110) on 4 of NbRh₃(110), with [1-1-2] along [001], in 84.3 Å² and 152 atoms; the film is strained by −0.6% and −0.6% in the plane and +0.7% along its normal", "values": {"work_of_separation_J_per_m2": 5.12, "shortest_distance_across_A": 2.33, "contact_potential_eV": 0.3}, "standard_errors": {}, "definitions": {"work_of_separation_J_per_m2": "The energy to part the interface into two relaxed slabs, with the film still strained.", "shortest_distance_across_A": "The shortest distance between an atom of the substrate and one of the film.", "contact_potential_eV": "The film's work function less the substrate's, on the bare faces that join."}, "search": ["the learned potential PET-MAD, with D3's dispersion, relaxed 30 placings of 3 pairs of endings, and has a work of separation of 5.58 J/m² for this one", "NbRh₃ ends, before relaxing and in one cell of its face, in Rh₂, NbRh at 1.4 Å, Rh₂ at 2.7 Å", "TiW ends, before relaxing and in one cell of its face, in Ti₂W₂, Ti₂W₂ at 2.2 Å", "TiW's indices are on its ordered cell's axes, and its (110) is the (110) face of its parent bcc"], "other_endings": ["in the same DFT with NbRh₃ ending in Rh, NbRh at 1.4 Å, Rh₂ at 2.7 Å (the cut goes through a plane of Rh₂, and leaves it partly filled, with Rh), which ranks 0.65 J/m² behind: contact potential +0.30 eV and work of separation 4.78 J/m², with a bare work function of 4.34 eV for NbRh₃ and Ti–Rh nearest across (its joined cell's furthest atom, of Rh, moved 2.20 Å; less sure, for a rearranged joined cell and a rearranged bare slab)", "in the same DFT with NbRh₃ ending in NbRh, Rh₂ at 1.4 Å, NbRh at 2.7 Å, which ranks 0.79 J/m² behind: contact potential +0.53 eV and work of separation 4.33 J/m², with a bare work function of 4.11 eV for NbRh₃ and Ti–Rh nearest across (its joined cell's furthest atom, of Ti, moved 0.38 Å)"], "bonding": "shortest distance across 2.33 Å (Ti–Rh, the film's atom first); contacts within 1.17 times their covalent radii and 0.7 Å of both atoms' shortest: Ti–Rh 14.2 per nm² at 2.33–2.99 Å, W–Rh 11.9 per nm² at 2.44–2.79 Å, Ti–Nb 1.2 per nm² at 3.21 Å, W–Nb 1.2 per nm² at 3.36 Å", "structure": {"cell_A": [[7.719, 0.0, 0.0], [0.0, 10.917, 0.0], [0.0, 0.0, 38.4]], "symbols": "Nb Rh Rh Rh Nb Rh Rh Rh Nb Rh Rh Rh Nb Rh Rh Rh Nb Rh Rh Rh Nb Rh Rh Rh Nb Rh Rh Rh Nb Rh Rh Rh Nb Rh Rh Rh Nb Rh Rh Rh Nb Rh Rh Rh Nb Rh Rh Rh Nb Rh Rh Rh Nb Rh Rh Rh Nb Rh Rh Rh Nb Rh Rh Rh Nb Rh Rh Rh Nb Rh Rh Rh Nb Rh Rh Rh Nb Rh Rh Rh Ti Ti W W Ti Ti W W Ti Ti W W Ti Ti W W Ti Ti W W Ti Ti W W Ti Ti W W Ti Ti W W Ti Ti W W Ti Ti W W Ti Ti W W Ti Ti W W Ti Ti W W Ti Ti W W Ti Ti W W Ti Ti W W Ti Ti W W Ti Ti W W", "substrate_atoms": 80, "positions_from_the_learned_potential_A": [[7.72, 2.73, 6.59], [7.72, 10.91, 6.51], [1.93, 4.07, 7.69], [1.93, 1.38, 7.69], [7.72, 10.92, 9.12], [7.72, 2.72, 9.11], [1.93, 1.36, 10.48], [1.93, 4.09, 10.48], [0.0, 2.73, 11.85], [0.0, 0.0, 11.85], [1.93, 4.09, 13.21], [1.93, 1.36, 13.21], [0.01, 0.01, 14.61], [7.72, 2.73, 14.58], [1.91, 1.38, 15.91], [1.91, 4.09, 15.92], [7.67, 2.73, 17.38], [7.69, 0.01, 17.34], [2.01, 3.95, 18.59], [2.0, 1.22, 18.55], [7.72, 8.18, 6.59], [7.72, 5.45, 6.51], [1.93, 9.53, 7.69], [1.93, 6.83, 7.69], [7.72, 5.46, 9.12], [7.72, 8.18, 9.11], [1.93, 6.82, 10.48], [1.93, 9.55, 10.48], [0.0, 8.19, 11.85], [0.0, 5.46, 11.85], [1.93, 9.55, 13.21], [1.93, 6.82, 13.21], [0.01, 5.46, 14.61], [0.0, 8.19, 14.57], [1.91, 6.84, 15.93], [1.91, 9.56, 15.91], [7.68, 8.18, 17.34], [0.01, 5.47, 17.35], [1.96, 9.41, 18.59], [2.05, 6.65, 18.63], [3.86, 2.73, 6.59], [3.86, 10.91, 6.51], [5.79, 4.07, 7.69], [5.79, 1.38, 7.69], [3.86, 10.92, 9.12], [3.86, 2.72, 9.11], [5.79, 1.36, 10.48], [5.79, 4.09, 10.48], [3.86, 2.73, 11.85], [3.86, 0.0, 11.85], [5.79, 4.09, 13.21], [5.79, 1.36, 13.21], [3.85, 0.0, 14.58], [3.86, 2.73, 14.57], [5.8, 1.36, 15.91], [5.82, 4.08, 15.92], [3.88, 2.73, 17.27], [3.85, 10.89, 17.25], [5.76, 4.29, 18.63], [5.71, 1.48, 18.64], [3.86, 8.18, 6.59], [3.86, 5.45, 6.51], [5.79, 9.53, 7.69], [5.79, 6.83, 7.69], [3.86, 5.46, 9.12], [3.86, 8.18, 9.11], [5.79, 6.82, 10.48], [5.79, 9.55, 10.48], [3.86, 8.19, 11.85], [3.86, 5.46, 11.85], [5.79, 9.55, 13.21], [5.79, 6.82, 13.21], [3.85, 5.46, 14.59], [3.86, 8.19, 14.56], [5.81, 6.82, 15.9], [5.81, 9.54, 15.91], [3.89, 8.21, 17.24], [3.88, 5.45, 17.23], [5.73, 9.73, 18.62], [5.75, 6.97, 18.59], [7.07, 7.78, 31.89], [7.04, 10.53, 31.88], [4.48, 1.42, 31.7], [4.47, 9.61, 31.7], [5.77, 0.51, 29.58], [3.19, 10.52, 29.58], [5.77, 8.69, 29.62], [0.61, 9.62, 29.63], [7.05, 7.79, 27.35], [7.05, 10.52, 27.35], [4.48, 1.42, 27.35], [4.48, 9.61, 27.35], [5.77, 0.51, 25.1], [3.19, 10.53, 25.07], [5.77, 8.7, 25.12], [0.64, 9.6, 25.1], [7.09, 7.75, 22.9], [7.09, 10.48, 22.9], [4.46, 1.43, 22.84], [4.46, 9.62, 22.84], [5.86, 0.39, 20.76], [3.32, 10.63, 20.3], [5.84, 8.59, 20.78], [0.57, 9.71, 20.65], [1.92, 0.5, 31.89], [1.89, 3.25, 31.88], [7.05, 5.06, 31.7], [7.05, 2.33, 31.7], [0.62, 4.15, 29.58], [5.76, 3.24, 29.58], [0.63, 1.42, 29.62], [3.19, 2.34, 29.63], [1.91, 0.51, 27.35], [1.91, 3.24, 27.35], [7.05, 5.06, 27.35], [7.05, 2.33, 27.35], [0.63, 4.14, 25.09], [5.76, 3.23, 25.11], [0.63, 1.41, 25.1], [3.19, 2.34, 25.09], [1.94, 0.52, 22.75], [1.89, 3.27, 22.8], [7.07, 5.02, 22.9], [7.06, 2.31, 22.87], [0.51, 4.23, 20.47], [5.75, 3.11, 20.66], [0.58, 1.52, 20.61], [3.18, 2.41, 20.61], [4.49, 4.14, 31.89], [4.46, 6.89, 31.88], [1.91, 8.7, 31.7], [1.9, 5.97, 31.7], [3.2, 7.79, 29.58], [0.62, 6.88, 29.58], [3.2, 5.06, 29.62], [5.76, 5.98, 29.63], [4.48, 4.15, 27.35], [4.48, 6.88, 27.35], [1.91, 8.7, 27.35], [1.91, 5.97, 27.35], [3.18, 7.81, 25.09], [0.63, 6.87, 25.1], [3.18, 5.08, 25.1], [5.76, 5.96, 25.13], [4.45, 4.15, 22.87], [4.45, 6.9, 22.89], [1.92, 8.72, 22.78], [1.9, 5.99, 22.79], [3.27, 7.84, 20.47], [0.53, 6.97, 20.47], [3.22, 5.1, 20.63], [5.74, 5.86, 20.83]], "relaxed_positions_A": [[7.72, 2.73, 6.59], [7.72, 10.91, 6.51], [1.93, 4.07, 7.69], [1.93, 1.38, 7.69], [7.72, 10.92, 9.12], [7.72, 2.72, 9.11], [1.93, 1.36, 10.48], [1.93, 4.09, 10.48], [0.0, 2.73, 11.85], [0.0, 0.0, 11.85], [1.93, 4.09, 13.21], [1.93, 1.36, 13.21], [0.0, -0.0, 14.62], [7.72, 2.73, 14.59], [1.92, 1.37, 15.91], [1.92, 4.09, 15.92], [7.67, 2.73, 17.37], [7.66, -0.01, 17.33], [2.02, 3.92, 18.6], [1.92, 1.18, 18.55], [7.72, 8.18, 6.59], [7.72, 5.45, 6.51], [1.93, 9.53, 7.69], [1.93, 6.83, 7.69], [7.72, 5.46, 9.12], [7.72, 8.18, 9.11], [1.93, 6.82, 10.48], [1.93, 9.55, 10.48], [0.0, 8.19, 11.85], [0.0, 5.46, 11.85], [1.93, 9.55, 13.21], [1.93, 6.82, 13.21], [0.01, 5.45, 14.62], [-0.0, 8.18, 14.59], [1.9, 6.83, 15.95], [1.91, 9.55, 15.91], [7.68, 8.17, 17.35], [-0.0, 5.43, 17.36], [1.96, 9.38, 18.59], [2.05, 6.6, 18.66], [3.86, 2.73, 6.59], [3.86, 10.91, 6.51], [5.79, 4.07, 7.69], [5.79, 1.38, 7.69], [3.86, 10.92, 9.12], [3.86, 2.72, 9.11], [5.79, 1.36, 10.48], [5.79, 4.09, 10.48], [3.86, 2.73, 11.85], [3.86, 0.0, 11.85], [5.79, 4.09, 13.21], [5.79, 1.36, 13.21], [3.84, -0.0, 14.59], [3.86, 2.72, 14.57], [5.78, 1.34, 15.91], [5.8, 4.07, 15.91], [3.87, 2.68, 17.32], [3.85, 10.89, 17.28], [5.75, 4.27, 18.64], [5.71, 1.45, 18.67], [3.86, 8.18, 6.59], [3.86, 5.45, 6.51], [5.79, 9.53, 7.69], [5.79, 6.83, 7.69], [3.86, 5.46, 9.12], [3.86, 8.18, 9.11], [5.79, 6.82, 10.48], [5.79, 9.55, 10.48], [3.86, 8.19, 11.85], [3.86, 5.46, 11.85], [5.79, 9.55, 13.21], [5.79, 6.82, 13.21], [3.85, 5.45, 14.6], [3.85, 8.18, 14.57], [5.8, 6.8, 15.9], [5.79, 9.53, 15.91], [3.89, 8.18, 17.28], [3.88, 5.43, 17.23], [5.73, 9.69, 18.63], [5.77, 6.94, 18.61], [7.09, 7.82, 31.9], [7.06, 10.57, 31.9], [4.51, 1.46, 31.71], [4.5, 9.65, 31.71], [5.8, 0.55, 29.6], [3.22, 10.56, 29.6], [5.8, 8.73, 29.64], [0.64, 9.65, 29.64], [7.08, 7.83, 27.37], [7.08, 10.55, 27.37], [4.51, 1.46, 27.37], [4.51, 9.64, 27.37], [5.79, 0.53, 25.12], [3.22, 10.57, 25.07], [5.8, 8.72, 25.14], [0.66, 9.64, 25.12], [7.13, 7.78, 22.93], [7.13, 10.52, 22.93], [4.5, 1.46, 22.87], [4.49, 9.66, 22.87], [5.93, 0.42, 20.8], [3.39, 10.74, 20.18], [5.88, 8.63, 20.82], [0.63, 9.75, 20.67], [1.95, 0.54, 31.9], [1.91, 3.29, 31.9], [7.08, 5.1, 31.71], [7.07, 2.37, 31.71], [0.65, 4.19, 29.6], [5.79, 3.28, 29.6], [0.65, 1.45, 29.64], [3.21, 2.37, 29.64], [1.93, 0.55, 27.37], [1.93, 3.28, 27.37], [7.08, 5.1, 27.37], [7.08, 2.37, 27.37], [0.64, 4.16, 25.09], [5.78, 3.27, 25.12], [0.66, 1.44, 25.11], [3.21, 2.37, 25.11], [1.98, 0.54, 22.75], [1.91, 3.31, 22.81], [7.1, 5.06, 22.91], [7.09, 2.36, 22.91], [0.53, 4.3, 20.44], [5.75, 3.14, 20.68], [0.64, 1.58, 20.65], [3.2, 2.47, 20.6], [4.52, 4.18, 31.9], [4.49, 6.93, 31.9], [1.93, 8.73, 31.71], [1.92, 6.01, 31.71], [3.22, 7.82, 29.6], [0.64, 6.92, 29.6], [3.23, 5.09, 29.64], [5.78, 6.01, 29.64], [4.51, 4.19, 27.37], [4.51, 6.92, 27.37], [1.93, 8.74, 27.37], [1.93, 6.01, 27.37], [3.21, 7.84, 25.08], [0.66, 6.9, 25.12], [3.21, 5.1, 25.12], [5.78, 6.01, 25.15], [4.46, 4.19, 22.9], [4.45, 6.95, 22.91], [1.94, 8.74, 22.78], [1.92, 6.04, 22.8], [3.31, 7.89, 20.42], [0.54, 7.06, 20.44], [3.26, 5.13, 20.65], [5.75, 5.92, 20.88]], "largest_force_eV_per_A": 0.037}, "run_times": ["structure search with the learned potential PET-MAD and D3 (152 atoms): 328 s on 16 vCPUs (AMD EPYC).", "r²SCAN+rVV10 relaxation of a slab in our DFT code, 7 runs (72 to 152 atoms): 48 to 499 s each on 16 vCPUs (AMD EPYC).", "r²SCAN+rVV10 single point of a slab in our DFT code, 3 runs (152 atoms): 325 to 478 s each on 60 vCPUs (AMD EPYC).", "r²SCAN+rVV10 single point of a slab in our DFT code, 4 runs (72 to 80 atoms): 44 to 111 s each on 16 vCPUs (AMD EPYC)."]}